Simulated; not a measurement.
{"formula": "SrVO3", "space_group": "P4/mbm", "property": "electric field gradients and quadrupole couplings", "method": {"name": "r²SCAN+U (U = 1 eV on V)", "program": "dft", "known_error": "In our tests on 74 crystals, none a known magnet or with a U, 83 quadrupole couplings lay typically 10% from the measured ones, but small ones can be far off, and in four salts with nearly degenerate d orbitals Fe's Mössbauer splittings were mostly 1.6 to 3 times too large."}, "notes": ["The gradients are for atoms at rest. Vzz is the tensor's principal value of largest size. A coupling is the size of eQVzz/h, for the isotope's tabulated quadrupole moment Q (Stone, IAEA, INDC(NDS)-0833, 2021). A site's number counts its element's sites in the structure's order.", "The gradients are those of the magnetic state, whose order, uneven filling of the orbitals or slight distortion can give a site a gradient or an asymmetry that the structure's symmetry forbids. Where it makes a site's atoms differ, the largest is given. An NQR line leaves out the hyperfine field of that order, which would split it.", "The remaining notes are on the crystal's structure and ground state.", "r²SCAN+U can choose the wrong magnetic order, or give one to a crystal that really has none.", "A U can give moments to a compound with one d electron that really has none, as it does the metal SrVO₃, and VO₂, whose ions really pair."], "caution": "The crystal's structure or ground state is in some doubt; see the notes after the results.", "structure": {"cell": {"a": 5.406, "c": 3.936}, "sites": [["Sr", "2a", 0, 0, 0], ["V", "2c", 0, 0.5, 0.5], ["O", "2d", 0, 0.5, 0], ["O", "4h", 0.2407, 0.7407, 0.5]], "relaxed_in": "r²SCAN+U (U = 1 eV on V)", "starting_structure": "a calculated one from the Open Quantum Materials Database"}, "values": {"sites": {"Sr": {"Vzz_1e21_V_per_m2": 1.75, "asymmetry": 0.0, "isotope": "87Sr", "quadrupole_coupling_size_MHz": 12.9, "highest_NQR_line_MHz": 2.15}, "V": {"Vzz_1e21_V_per_m2": -3.04, "asymmetry": 0.5, "Vzz_axis": "along c (towards a neighbouring O)", "isotope": "51V", "quadrupole_coupling_size_MHz": 3.82, "highest_NQR_line_MHz": 0.797}, "O1": {"Vzz_1e21_V_per_m2": 5.45, "asymmetry": 0.2, "isotope": "17O", "quadrupole_coupling_size_MHz": 3.37, "highest_NQR_line_MHz": 1.0}, "O2": {"Vzz_1e21_V_per_m2": 3.07, "asymmetry": 0.59, "isotope": "17O", "quadrupole_coupling_size_MHz": 1.9, "highest_NQR_line_MHz": 0.539}}}, "ground_state": {"method": "r²SCAN+U", "program": "dft", "energy_above_hull_meV_per_atom": 0, "magnetic_order": "antiferromagnetic"}, "notes_on_the_results": {"notes": ["By Löwdin's projections, V's d orbitals hold 3.20 electrons, and dxy + dx²−y² − (dxz + dyz)/2 − dz² is −0.34, with z along the axis of Vzz. These counts move charge from anions to cations, so they compare only between sites with like neighbours, and to about 0.03 electron. A positive imbalance makes Vzz more positive, but uneven p orbitals, which aren't counted, often outweigh it.", "The remaining notes are on the crystal's structure and ground state.", "The crystal's relaxation began in space group Pnma with 20 atoms in the primitive cell, and ended within 0.03 Å of the higher symmetry of space group P4/mbm.", "The electrons with a U may settle in several states, and this is the lowest that a search found in this cell."]}, "run_times": {"this_property": ["r²SCAN+U single point with electric field gradients (20 atoms, 400 k-points, spin-polarised): 19 s on 16 vCPUs (AMD EPYC).", "r²SCAN+U single point (20 atoms, 400 k-points, spin-polarised): 20 s on 16 vCPUs (AMD EPYC).", "Together these used 10 vCPU-minutes."]}}